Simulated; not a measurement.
{"formula": "RbGdMnTe3", "space_group": "Cmcm", "property": "Bader charges", "method": {"name": "r²SCAN+rVV10, with Bader's analysis of the density", "program": "our DFT code", "known_error": "In our tests on over 100 crystals, our DFT code's and VASP's mean charges of an element differed by 0.01 e in the median, and by about 0.3 e at most, in perchlorates, where our DFT code's match a calculation with all the electrons."}, "notes": ["A Bader charge is not an oxidation state: in a salt it's usually smaller, and in an alloy it also counts how the atoms share the space.", "Our own script averages the atoms' charges, and gives any maximum of the density on a bond between two like atoms of a non-metal or metalloid to those atoms.", "The values leave out spin–orbit coupling.", "The remaining notes are on the crystal's structure and ground state.", "Without a U, the gap in r²SCAN+rVV10 of a compound with moments on an open d shell can be several times too narrow.", "With spin–orbit coupling a gap in r²SCAN+rVV10 is usually too narrow, so it needn't be nearer the real one than the gap without.", "r²SCAN+rVV10 can choose the wrong magnetic order, or give one to a crystal that really has none."], "caution": "The crystal's structure or ground state is in some doubt; see the notes after the results.", "structure": {"cell": {"a": 4.448, "b": 15.92, "c": 11.76}, "sites": [["Rb", "4c", 0, 0.2538, 0.25], ["Gd", "4a", 0, 0, 0], ["Mn", "4c", 0, 0.5383, 0.25], ["Te", "4c", 0, 0.9356, 0.25], ["Te", "8f", 0, 0.37, 0.5578]], "relaxed_in": "r²SCAN+rVV10", "starting_structure": "a calculated one from the Open Quantum Materials Database"}, "values": {"mean_charges_e": {"Rb": 0.8, "Gd": 1.75, "Mn": 0.88, "Te": -1.14}, "mean_basin_volumes_Å3": {"Rb": 29.3, "Gd": 18.6, "Mn": 16.1, "Te": 48.0}}, "ground_state": {"method": "r²SCAN+rVV10", "program": "our DFT code", "energy_above_hull_meV_per_atom": 0, "magnetic_order": "antiferromagnetic"}, "notes_on_the_results": {"notes": ["The remaining notes are on the crystal's structure and ground state.", "In its magnetic order, a distortion shifts atoms by up to 0.02 Å, which is averaged out in the structure that is given.", "The ground state's band edges weren't searched for again with spin–orbit coupling, so its gap with that may be too wide."]}, "run_times": {"this_property": ["Our DFT code, r²SCAN+rVV10 single point with Bader charges (24 atoms, 48 k-points, spin-polarised): 9.7 min on 16 vCPUs (Intel Xeon)."]}}